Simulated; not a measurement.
{"property": "energy of a planar fault", "host": "Ge", "host_structure": "diamond-cubic", "fault": "intrinsic stacking fault on (1 1 1)", "condition": "10×10²⁰ free electrons per cm³", "series": ["The intrinsic stacking fault on (1 1 1) in diamond-cubic Ge, by free carriers"], "definition": "The energy is the excess over the perfect crystal, for each unit of the fault's area. The carriers have a uniform background of opposite charge in place of dopants, in the neutral crystal's lattice. The smearing weakens their binding, and a deep level can draw only on the carriers of this short cell.", "method": "r²SCAN, with plane waves and PAW, in a periodic cell of 28 atoms with no vacuum, and one fault in its 46 Å. The stacking defines the structure, so none was searched for. The atoms and the cell relaxed along the normal, keeping the threefold symmetry. The plane waves faded out smoothly about a cutoff of 360 eV, with Gaussian smearing of 0.1 eV, and energies are taken to zero width. It was relaxed on 13×13×1 k-points, and its energy is on 25×25×2. The DFT code's search for lower electronic states ran on each final structure, and included magnetic ones. HSE06, PBEsol and LDA repeated it as single points on r²SCAN's structures, at 300, 300 and 300 eV. The structures were scaled by 1.000 for PBEsol and 0.991 for LDA, which brings the pure host to that functional's own volume. HSE06 took the coarser mesh, and its energies add r²SCAN's change from that to the finer one. There is no spin–orbit coupling, and no vibration or temperature. Neighbours are listed out to 3.00 Å, or to 1.22 times the nearest one's distance if that is more.", "known_errors": "Against measured intrinsic, I2 and single Shockley faults in 20 semiconductors, the median error was 10% (6 mJ/m²) in r²SCAN, 11% in HSE06, 18% in PBEsol and 29% in LDA. r²SCAN missed by a factor of 1.7 to 4.6 in ZnO, where it was low, and in GaN, InN, BeO, ZnS and ZnSe, where it was high. Other stackings' energies weren't checked. Cells half as long again moved 14 faults' energies by 1.2 mJ/m² (0.5%) on average, and at most by 9 (2.5%). The effect of strain or of carriers hasn't been checked against measurements.", "fault_energy_mJ_per_m2": {"r2SCAN": 61.2, "HSE06": 55.1, "PBEsol": 55.4, "LDA": 55.0}, "agreement": "The methods agree on the sign. They span 6.2, or 11% of their mean size.", "at_the_fault_r2SCAN": {"energy_for_each_cell_of_the_plane_meV": 53.3, "area_of_that_cell_ang2": 13.95, "on_the_coarser_mesh_mJ_per_m2": 55.8, "expansion_along_the_normal_ang": 0.041, "layers_by_cubic_or_hexagonal_stacking": "cccccchhcccccc", "nearest_inequivalent_atoms": [{"element": "Ge", "height_ang": -3.7, "stacking": "cubic", "neighbours_ang": "4 Ge at 2.457", "bader_charge_e": -0.02}, {"element": "Ge", "height_ang": -2.88, "stacking": "hexagonal", "neighbours_ang": "3 Ge at 2.458, 1 Ge at 2.471", "bader_charge_e": -0.02}, {"element": "Ge", "height_ang": -0.41, "stacking": "hexagonal", "neighbours_ang": "3 Ge at 2.458, 1 Ge at 2.471", "bader_charge_e": -0.03}]}, "perfect_crystal_r2SCAN": {"space_group": "Fd-3m (227)", "unstrained_cell_to_which_the_indices_refer": {"a_ang": 5.677, "b_ang": 5.677, "c_ang": 5.677, "alpha": 90.0, "beta": 90.0, "gamma": 90.0}, "bulk_modulus_at_fixed_shape_and_sites_GPa": 72, "unstrained_gap_eV": 0.36, "atoms": [{"element": "Ge", "neighbours_ang": "4 Ge at 2.458", "bader_charge_e": -0.02}]}, "structure_r2SCAN": {"space_group": "P-3m1 (164)", "cell_ang": [[4.014, 0.0, 0.0], [2.007, 3.476, 0.0], [0.0, 0.0, 45.925]], "atoms_ang": ["Ge 0.000 0.000 -0.020", "Ge 0.000 0.000 2.439", "Ge 4.014 2.317 3.259", "Ge 4.014 2.317 5.718", "Ge 2.007 1.159 6.539", "Ge 2.007 1.159 8.998", "Ge 0.000 0.000 9.820", "Ge 0.000 0.000 12.277", "Ge 4.014 2.317 13.098", "Ge 4.014 2.317 15.557", "Ge 2.007 1.159 16.378", "Ge 2.007 1.159 18.832", "Ge 0.000 0.000 19.652", "Ge 0.000 0.000 22.123", "Ge 2.007 1.159 22.942", "Ge 2.007 1.159 25.412", "Ge 0.000 0.000 26.233", "Ge 0.000 0.000 28.687", "Ge 4.014 2.317 29.507", "Ge 4.014 2.317 31.966", "Ge 2.007 1.159 32.787", "Ge 2.007 1.159 35.245", "Ge 0.000 0.000 36.066", "Ge 0.000 0.000 38.526", "Ge 4.014 2.317 39.347", "Ge 4.014 2.317 41.805", "Ge 2.007 1.159 42.626", "Ge 2.007 1.159 45.084"]}, "run_times": ["r²SCAN relaxation of the perfect crystal, in the DFT code (2 atoms): 8 s on 8 vCPUs (AMD EPYC).", "r²SCAN relaxation of a fault, with single points of it and of the perfect crystal, in the DFT code (28 atoms): 145 s on 16 vCPUs (AMD EPYC).", "HSE06 single points on r²SCAN's structures, in the DFT code (28 atoms): 26 s on one H100.", "PBEsol search for the perfect crystal's volume, in the DFT code (2 atoms): 3 s on 8 vCPUs (AMD EPYC).", "PBEsol single points on r²SCAN's structures, in the DFT code (28 atoms): 83 s on 16 vCPUs (AMD EPYC).", "LDA search for the perfect crystal's volume, in the DFT code (2 atoms): 4 s on 8 vCPUs (AMD EPYC).", "LDA single points on r²SCAN's structures, in the DFT code (28 atoms): 72 s on 16 vCPUs (AMD EPYC)."]}